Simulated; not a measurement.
{"formula": "CaTi4(PO4)6", "space_group": "R-3", "property": "lattice thermal conductivity", "of": {"temperature_K": 300}, "method": {"name": "the phonons' Boltzmann equation with three-phonon, four-phonon and isotope scattering, and wave-like tunnelling between branches, on forces from r²SCAN", "program": "The DFT code, and phono3py 4.13, with our own scripts for the force constants, the four-phonon rates and the isotopes' scattering", "known_error": "In our test of r²SCAN near 300 K on 44 crystals that are bonded in three dimensions, it lay typically 13% above single crystals' measured values and 50% above polycrystals', and one in ten was off by a factor of 2. Our first tests had four-phonon rates from the quartic constants alone. With this record's method, on r²SCAN's or r²SCAN+rVV10's forces from the DFT code, 68 crystals' conductivities near 300 K lay a median of 12% above their measured values, and missed them by a factor of 1.3 on average. Most of those have no molecular ion."}, "notes": ["The crystal is taken as perfectly ordered, and any mixing of its elements on one kind of site, as in a solid solution, would usually lower the conductivity, and greatly if their masses differ widely.", "The conductivity is a mean over directions, for the perfect lattice as it is at 0 K, whether or not that survives to this temperature.", "The force constants were fitted to the forces in 48 randomly displaced supercells, with Born charges found by perturbation theory with r²SCAN.", "The strongest bonds set the cubic forces' share, which says little of a loosely held atom.", "The carriers' medians are weighted by the heat that each mode carries, and that of the free path needn't be the product of the other two. These medians follow whichever modes still carry the heat, so more scattering can raise them.", "Branches are counted from the lowest at each wavevector.", "The phonons' mesh has 225 wavevectors, and a listed mode's share of the heat is that of all its equivalent wavevectors together. The modes nearest Γ also stand for the longer waves that the mesh misses, so their shares, and those of the lowest frequencies, depend on the mesh.", "Tunnelling between branches is in the conductivity, and is left out of the shares of the heat and of the medians.", "The grains' walls are taken to scatter every phonon. The values by axis within one grain have the bulk crystal's tunnelling.", "An element's sites are numbered in the order in which the structure lists them.", "Wavevectors q are in the reciprocal axes of the conventional cell.", "The remaining notes are on the crystal's structure and ground state.", "In a wide-gap oxide of Ti, V, Nb, Ta, Mo or W, the gap in r²SCAN is typically 0 to 15% below the measured edge of absorption, by our tests."], "values": {"conductivity_W_per_m_K": 1.8, "conductivity_by_axis_W_per_m_K": {"a": 1.9, "b": 1.9, "c": 1.7}, "isotopically_pure_conductivity_W_per_m_K": 1.8, "conductivity_in_100_nm_grains_W_per_m_K": 1.7, "conductivity_by_axis_within_one_100_nm_grain_W_per_m_K": {"a": 1.7, "b": 1.7, "c": 1.6}, "frequency_below_which_heat_is_carried_in_100_nm_grains_cm-1": {"50%": 98, "90%": 360}, "percent_of_heat_by_the_lowest_three_branches_in_100_nm_grains": 35, "lattice_thermal_diffusivity_mm2_per_s": 0.87, "isochoric_heat_capacity_MJ_per_m3_K": 2.08, "heat_carriers": {"median_free_path_nm": 3.2, "median_speed_km_per_s": 2.5, "median_lifetime_ps": 1.4, "percent_of_heat_capacity_that_carries_half_the_heat": 1.9}, "frequency_below_which_heat_is_carried_cm-1": {"50%": 81, "90%": 321}, "percent_of_heat_by_frequency_cm-1": {"0 to 50": 35, "50 to 100": 22, "100 to 150": 12, "150 to 200": 12, "200 to 250": 6, "250 to 300": 4, "300 to 350": 2, "350 to 400": 2, "400 to 450": 3, "over 450": 4}, "percent_of_heat_by_branch": {"1": 16, "2": 18, "3": 7, "4": 7, "5": 4, "6": 3, "7 to 105": 44}, "modes_that_carry_the_most_heat": [{"branch": 2, "at": "q = (1/5, 0, 0)", "equivalent_wavevectors": 6, "frequency_cm-1": 42, "speed_km_per_s": 4.5, "lifetime_ps": 8.5, "percent_of_heat": 7.8}, {"branch": 1, "at": "q = (1/5, 0, 0)", "equivalent_wavevectors": 6, "frequency_cm-1": 40, "speed_km_per_s": 4.0, "lifetime_ps": 6.4, "percent_of_heat": 4.8}, {"branch": 1, "at": "q = (1/5, 0, 1/3)", "equivalent_wavevectors": 6, "frequency_cm-1": 40, "speed_km_per_s": 3.8, "lifetime_ps": 5.8, "percent_of_heat": 3.2}, {"branch": 1, "at": "q = (0, 0, 1/3)", "equivalent_wavevectors": 2, "frequency_cm-1": 23, "speed_km_per_s": 4.5, "lifetime_ps": 21, "percent_of_heat": 3.2}, {"branch": 2, "at": "q = (0, 0, 1/3)", "equivalent_wavevectors": 2, "frequency_cm-1": 23, "speed_km_per_s": 4.5, "lifetime_ps": 21, "percent_of_heat": 3.2}, {"branch": 2, "at": "q = (0, 1/5, 1/3)", "equivalent_wavevectors": 6, "frequency_cm-1": 42, "speed_km_per_s": 3.6, "lifetime_ps": 6.7, "percent_of_heat": 3.2}, {"branch": 3, "at": "q = (0, 0, 1/3)", "equivalent_wavevectors": 2, "frequency_cm-1": 38, "speed_km_per_s": 7.3, "lifetime_ps": 7.8, "percent_of_heat": 3.1}, {"branch": 1, "at": "q = (0, 1/5, 1/3)", "equivalent_wavevectors": 6, "frequency_cm-1": 36, "speed_km_per_s": 3.6, "lifetime_ps": 4.7, "percent_of_heat": 2.3}], "heat_capacity_weighted_anharmonic_linewidth_percent_of_frequency": 3.1, "cubic_forces_at_classical_thermal_displacements_percent_of_harmonic": 13, "four_phonon_percent_of_heat_carrying_phonons_scattering": 15, "tunnelling_percent_of_conductivity": 38}, "structure": {"cell": {"a": 8.402, "c": 22.045}, "sites": [["Ca", "3a", 0, 0, 0], ["Ti", "6c", 0, 0, 0.1479], ["Ti", "6c", 0, 0, 0.3583], ["P", "18f", 0.0055, 0.2873, 0.7477], ["O", "18f", 0.0015, 0.812, 0.1929], ["O", "18f", -0.0089, 0.8171, 0.9135], ["O", "18f", 0.0666, 0.2134, 0.6949], ["O", "18f", 0.0672, 0.2165, 0.4047]], "relaxed_in": "r²SCAN", "starting_structure": "a calculated one from the Materials Project"}, "ground_state": {"method": "r²SCAN", "program": "dft", "energy_above_hull_meV_per_atom": 0, "magnetic_order": "none"}, "notes_on_the_results": {"notes": ["The isotopes' scattering is by Tamura's formula, with each atom's density of modes from our own sum over 9,523 wavevectors, in place of phono3py's widths.", "The four-phonon rates are our own sum of the golden rule. Beside the quartic constants, their amplitude has the cubic ones in second order, which cancel much of the quartic term where stiff bonds swing.", "Resonances, which the three-phonon rates already count, are subtracted from the four-phonon ones, and a rate that then falls below zero is set to zero.", "The conductivity along c may not be converged, since the mesh of phonons has no more wavevectors along c than the coarser one that checks it.", "The conductivity would be 13% higher without four-phonon scattering, and 1% lower in the relaxation-time approximation.", "Our own correction for the longest sound waves, which phono3py's mesh samples poorly, gives 7% of the conductivity.", "Tunnelling isn't calculated again for the mean values without four-phonon scattering, with one isotope of each element and in grains, but is held at 0.68 W/(m K).", "By the fitted force constants, the lowest optical mode at Γ is 72 cm⁻¹, with 91% of its kinetic energy on O (44% on O3 and 24% on O4); and the lowest mode of the waves that double the cell, at q = (1/2, 0, 1/2), is 37 cm⁻¹, with 68% of its kinetic energy on O (33% on O3 and 15% on O4) and 23% on Ca. Under 40 cm⁻¹ the fit can be off by tens of cm⁻¹, and can hide a weak instability.", "A separate calculation of its harmonic spectrum, by frozen waves, found no imaginary mode at its own wavevectors."]}, "run_times": {"this_property": ["Drawing of randomly displaced supercells: 4 s on 4 vCPUs (AMD EPYC).", "r²SCAN single point, 52 runs: from 9 s (105 atoms, 2 k-points) to 39 s (175 atoms, 4 k-points) on 16 vCPUs (AMD EPYC), summing to 19 min.", "r²SCAN DFPT permittivity and Born charges with their ground state (35 atoms, 25 k-points, further k-points of its own for the field's response): 28 s on 16 vCPUs (AMD EPYC).", "phono3py and our own script, phonon Boltzmann transport with three-phonon scattering and randomly sampled four-phonon processes, after a fit of force constants to given forces (35 atoms, 225 three-phonon q-points): 19 min on 16 vCPUs (AMD EPYC).", "Together these used 10 vCPU-hours."]}}